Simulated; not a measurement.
{"formula": "Nb2PdTe4", "space_group": "C2/m", "property": "band gap", "method": {"name": "HSE06, without phonons or spin–orbit coupling", "program": "dft", "known_error": "In our tests HSE06 closed several narrow gaps, of up to 0.3 eV, and an optical one of 0.75 eV. A zero can also be false where the real crystal has a lower symmetry."}, "notes": ["The calculation keeps the crystal's symmetry, so it could miss a gap that needs orbitals or charges to order, or atoms to pair."], "values": {"band_gap_eV": 0.0, "band_gap_with_spin_orbit_eV": null}, "structure": {"cell": {"a": 14.677, "b": 3.737, "c": 6.842, "beta": 116.05}, "sites": [["Pd", "2a", 0, 0, 0], ["Nb", "4i", 0.2554, 0, 0.3227], ["Te", "4i", 0.1, 0, 0.4461], ["Te", "4i", 0.357, 0, 0.0211]], "relaxed_in": "r²SCAN", "starting_structure": "a calculated one from the Alexandria database"}, "ground_state": {"method": "r²SCAN", "program": "dft", "energy_above_hull_meV_per_atom": 46, "band_gap_eV": 0.0, "band_gap_with_spin_orbit_eV": 0.0, "magnetic_order": "none"}, "notes_on_the_results": {"notes": ["HSE06 with spin–orbit coupling wasn't run, since so plain a metal would have no gap with it either."]}, "run_times": {"this_property": ["HSE06 single point with band energies (7 atoms, 80 k-points, bands at 10 k-points): 25 s on 16 vCPUs (AMD EPYC).", "HSE06 single point (7 atoms, 80 k-points): 20 s on 16 vCPUs (AMD EPYC).", "Together these used 12 vCPU-minutes."]}}